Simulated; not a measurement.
{"formula": "MgAsS3", "space_group": "C2/m", "property": "Seebeck coefficient against doping and temperature", "of": {"carriers": "electrons"}, "method": {"name": "Boltzmann equation at a constant relaxation time, on HSE06's bands with spin–orbit coupling, as our own script fitted them to its levels and r²SCAN's", "program": "The DFT code and BoltzTraP2 26.3.1", "known_error": "In our only tests with gaps over 1 eV in r²SCAN, on three oxides and TiCoSb, whose gaps reach 2.2 eV, it fell short of all 14 measured coefficients, typically by a third."}, "notes": ["BoltzTraP2 interpolated the bands from 473 k-points that symmetry leaves distinct, and misses further points near the edges by about 1 meV.", "Each mass is that of one parabolic band with as many electrons and the same conductivity or Seebeck coefficient.", "The values without an axis are for grains of all orientations side by side. In so low a symmetry the axes are the conductivity's principal ones, which are found anew at each doping and temperature.", "While one sign of carrier conducts, the coefficient depends on how the relaxation time changes with energy, and not on its length. The second set of values has scattering in proportion to the density of states, which in doped crystals missed measurements by more, nearly always falling short, and sometimes had the wrong sign.", "The highest power factor is sought among the dopings of 10¹⁷ to 10²¹ per cm³ that give the coefficient the carriers' own sign, and leave the Fermi level within 0.5 eV of the gap.", "Doping only moves the Fermi level in the static crystal's bands, which is crude at 10²¹ per cm³. Phonon drag and polarons are left out, and whether the crystal can be so doped or so heated isn't calculated.", "The remaining notes are on the crystal's structure and ground state.", "The gap in r²SCAN+rVV10 is typically 20 to 30% too narrow, by our tests."], "values": {"net_doping_per_cm3": [1e+18, 1e+19, 1e+20, 1e+21], "seebeck_coefficient_microvolt_per_K": {"300 K": [-565, -368, -180, -57], "600 K": [-656, -458, -264, -105], "900 K": [-712, -514, -318, -140]}, "seebeck_coefficient_with_scattering_by_density_of_states_microvolt_per_K": {"300 K": [-507, -312, -139, -11], "600 K": [-599, -401, -208, -47], "900 K": [-649, -451, -255, -79]}, "seebeck_coefficient_by_axis_microvolt_per_K": {"best conducting": {"300 K": [-566, -368, -180, -58], "600 K": [-657, -459, -265, -106], "900 K": [-713, -514, -319, -141]}, "second": {"300 K": [-567, -369, -181, -57], "600 K": [-657, -459, -265, -105], "900 K": [-712, -514, -318, -140]}, "third": {"300 K": [-538, -341, -153, -63], "600 K": [-630, -432, -240, -100], "900 K": [-693, -495, -301, -134]}}, "conductivity_over_relaxation_time_1e18_per_ohm_m_s": {"300 K": [0.046, 0.46, 4.5, 36], "600 K": [0.041, 0.41, 4.0, 34], "900 K": [0.036, 0.36, 3.6, 31]}, "conductivity_over_relaxation_time_by_axis_1e18_per_ohm_m_s": {"best conducting": {"300 K": [0.067, 0.67, 6.5, 54], "600 K": [0.06, 0.6, 5.9, 51], "900 K": [0.053, 0.53, 5.2, 46]}, "second": {"300 K": [0.065, 0.65, 6.3, 52], "600 K": [0.059, 0.58, 5.7, 49], "900 K": [0.052, 0.52, 5.1, 45]}, "third": {"300 K": [0.0062, 0.061, 0.54, 3.1], "600 K": [0.0044, 0.044, 0.41, 2.9], "900 K": [0.0035, 0.035, 0.34, 2.7]}}, "fermi_level_above_the_conduction_band_bottom_eV": {"300 K": [-0.1, -0.04, 0.03, 0.19], "600 K": [-0.27, -0.15, -0.02, 0.17], "900 K": [-0.45, -0.27, -0.09, 0.14]}, "conductivity_mass_in_electron_masses": {"300 K": [0.61, 0.62, 0.63, 0.77], "600 K": [0.69, 0.69, 0.7, 0.82], "900 K": [0.78, 0.78, 0.79, 0.91]}, "seebeck_mass_in_electron_masses": {"300 K": [1.7, 1.7, 1.7, 1.9], "600 K": [1.8, 1.8, 1.8, 1.9], "900 K": [1.8, 1.8, 1.8, 1.9]}, "highest_power_factor_over_relaxation_time_1e10_W_per_m_K2_s": {"300 K": 15, "600 K": 39, "900 K": 62}, "doping_at_that_power_factor_per_cm3": {"300 K": 1e+20, "600 K": 6e+20, "900 K": 8e+20}, "seebeck_coefficient_at_that_power_factor_microvolt_per_K": {"300 K": -151, "600 K": -135, "900 K": -156}, "gap_of_these_bands_eV": 3.14}, "structure": {"cell": {"a": 6.188, "b": 10.721, "c": 6.894, "beta": 107.61}, "sites": [["Mg", "4g", 0, 0.1672, 0], ["As", "4i", 0.4372, 0, 0.8184], ["S", "4i", 0.2453, 0, 0.2529], ["S", "8j", 0.2565, 0.3296, 0.2528]], "relaxed_in": "r²SCAN+rVV10", "starting_structure": "a calculated one from the Alexandria database"}, "ground_state": {"method": "r²SCAN+rVV10", "program": "dft", "energy_above_hull_meV_per_atom": 66, "magnetic_order": "none"}, "notes_on_the_results": {"notes": ["The bands are r²SCAN's, corrected by a fit to HSE06's own levels at 42 k-points. Near the edges the fit misses a point that is left out of it by about 7 meV, on average.", "The bands have a gap of 3.14 eV, against a gap of 2.44 eV in r²SCAN with spin–orbit coupling.", "Within 0.3 eV of their bottom, the conduction bands have minima at a point near k = (0.67, 0, −0.47) (2 valleys), at a point near k = (0.65, 0.01, −0.25) (2 valleys, 0.16 eV higher) and at a point near k = (0.32, 0.99, −0.28) (2 valleys, 0.17 eV higher). Here k is in the reciprocal axes of the conventional cell. Valleys with a barrier of under 15 meV between them count as one."]}, "run_times": {"this_property": ["r²SCAN single point, 2 runs (10 atoms): 9 s (45 k-points) and 17 s (180 k-points) on 4 vCPUs (AMD EPYC).", "r²SCAN single point with band energies (10 atoms, 45 k-points, bands at 99 k-points): 7 s on 16 vCPUs (AMD EPYC).", "r²SCAN single point with band energies, 2 runs (10 atoms, 45 k-points): 10 s (bands at 11 k-points) and 16 s (bands at 59 k-points) on 4 vCPUs (AMD EPYC).", "r²SCAN+SOC single point with band energies, 7 runs (10 atoms, 45 k-points): from 7 s (bands at 10 k-points) to 29 s (bands at 128 k-points) on 16 vCPUs (Intel Xeon), summing to 2.2 min.", "Gaussian-process model of a hybrid's correction to the bands, 3 runs: 2 to 3 s each on 4 vCPUs (AMD EPYC), summing to 7 s.", "HSE06+SOC single point with band energies, 2 runs (10 atoms, 3×3×3 k-mesh, light settings): 1.8 min (bands at 18 k-points) and 2.6 min (bands at 14 k-points) on 16 vCPUs (Intel Xeon).", "BoltzTraP2, band interpolation and Boltzmann transport (10 atoms, 9 bands, 473 irreducible k-points): 6 s on 4 vCPUs (AMD EPYC).", "BoltzTraP2, band interpolation and search for valleys (10 atoms, 9 bands, 473 irreducible k-points): 4 s on 4 vCPUs (AMD EPYC).", "Together these used 1.9 vCPU-hours."]}}